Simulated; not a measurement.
{"formula": "Sr5Ti2N6", "space_group": "C2/c", "property": "point defect", "of": {"defect": "Nb on Ti's site"}, "method": {"name": "r²SCAN supercell at one k-point, searched from several starting structures in PBEsol, relaxed in VASP, given its energies by single points in our DFT code, corrected for its size, and set against HSE06's band edges", "program": "VASP 6.6.1 for the supercells' structures, with our DFT code for their energies, our DFT code for the band edges and the permittivity, and pydefect 0.10.1 for the correction", "known_error": "Twenty donors' levels were 0.15 eV from measured ones on average, but the seven deeper than 0.1 eV were 0.4 off and the worst 1.4; formation energies were 0.5 eV off for Schottky and Frenkel pairs, nearly all in halides, and a like calculation of neutral oxygen vacancies was 0.8 eV off. All those tests but the oxygen vacancies' had VASP's energies for the supercells, and not our DFT code's. The cells weren't relaxed again in our DFT code, which would usually change the energies only slightly. A capture's relaxation and emission peak are more sensitive to that."}, "notes": ["Charges from +1 to −1 were calculated, in a supercell of 78 atoms whose images lie 10.6 Å apart. There, at one mean-value k-point, away from Γ, VASP relaxed eleven defect structures with PBEsol, and then, with r²SCAN, the best at each charge that the defect held. A relaxation stops, often at its first step in the second functional, once it is predicted to gain under 4 meV more in the first or 8 meV in the second, and that gain is counted. One that runs out of steps may have up to 50 meV left. The size correction (after Kumagai and Oba) uses a static permittivity of 15.0 to 19.2 by axis.", "The remaining notes are on the crystal's structure and ground state.", "The gap in r²SCAN is typically 20 to 30% too narrow, by our tests."], "caution": "Some of these results are doubtful; see the notes after them.", "values": {"host_band_gap_eV": 2.59, "stable_charges": [1, 0], "further_charges_may_be_stable": true, "transition_levels": [{"charges": "+1/0", "above_valence_band_eV": 1.95, "below_conduction_band_eV": 0.64, "kind": "electron localised at the defect"}], "formation_energy_with_fermi_level_at_valence_band_top_eV": {"+1": -0.9, "0": 1.05}, "formation_energy_with_fermi_level_in_mid_gap_eV": 0.39, "growth_for_these_energies": {"favours_the_defect": "most", "chemical_potentials_from_elements_at_0_K_eV": {"Nb": -2.96, "Ti": -3.04}, "in_equilibrium_with": ["the phases into which the crystal would decompose, in its place", "solid Sr₄TiN₄ from the Materials Project", "solid SrTiN₂ from the Materials Project", "solid Sr₂N from the Materials Project", "solid Sr₅NbN₅ from the Materials Project"]}, "unpaired_electrons": {"+1": 0, "0": 1}, "capture_of_a_carrier": {"charge_before": 0, "captures": "hole", "zero_phonon_line_eV": 1.95, "relaxation_energy_eV": 0.48, "mean_phonon_energy_meV": 68, "huang_rhys_factor": 7.2, "classical_barrier_to_nonradiative_capture_eV": 1.11, "emission_peak_if_radiative_eV": 1.47, "emission_width_at_300_K_eV": 0.46}}, "structure": {"cell": {"a": 10.581, "b": 6.826, "c": 13.593, "beta": 101.83}, "sites": [["Sr", "4e", 0, 0.1426, 0.25], ["Sr", "8f", 0.0402, 0.2371, 0.0012], ["Sr", "8f", 0.1559, 0.3812, 0.7213], ["Ti", "8f", 0.224, 0.3905, 0.4285], ["N", "8f", 0.0555, 0.4847, 0.3761], ["N", "8f", 0.1479, 0.0261, 0.6444], ["N", "8f", 0.2121, 0.1044, 0.4266]], "relaxed_in": "r²SCAN", "starting_structure": "a calculated one from the Materials Project"}, "ground_state": {"method": "r²SCAN", "program": "our DFT code", "energy_above_hull_meV_per_atom": 35, "magnetic_order": "none"}, "notes_on_the_results": {"notes": ["Aligned by the mean electrostatic potential, HSE06's valence-band top lies 0.44 eV below r²SCAN's, and its conduction-band bottom 0.11 eV above r²SCAN's, whose gap is 2.04 eV with the supercell's settings. Unless it is said below, a deep level stays put while those edges move, so its depth changes by that edge's shift.", "The formation energies and levels are from single points in our DFT code with r²SCAN, at the same k-point, on the structures that VASP relaxed: the perfect cell's and the defect's at charges of +1, 0 and −1, and also as the trapped electron distorts it. The elements' energies are our DFT code's too, as the chemical potentials are. The structures, the spins, the orbitals that decide which states count and the relaxation that follows a capture are VASP's. So are r²SCAN's own gap and band edges above.", "At the level (+1/0) the electron is localised on and around one Nb (one with 4 N neighbours). Its energy is taken from the orbital that it fills, in the distorted cell with that orbital empty, since r²SCAN would spread it out, and moves with the conduction-band bottom from r²SCAN to HSE06. It isn't known whether the defect can turn negative, since no starting structure put a second electron into the first one's distortion.", "At a charge of +1, it has 4 N at 1.94 to 1.98 Å, where Ti had 4 N at 1.89 to 1.96 Å. At a charge of 0 the defect has the localised electron. 41% of its orbital is on one Nb, with 39% on one Ti nearby. The Nb's 4 bonds to N, of 1.94 to 1.98 Å, lengthen by between 0.01 and 0.07 Å.", "These energies put the crystal 20 meV per atom above its competing phases of other formulas, which is within the functional's error, so it is taken as level with them, which narrows the chemical potentials' range or fixes them.", "At a charge of 0 the defect can capture a hole from the valence-band top, which frees 1.95 eV. The atoms then move, by 2.0 amu^½ Å in mass-weighted distance, and give 0.48 eV to phonons, so the emission peaks at 1.47 eV. Of that relaxation, 0.21 eV is the correction for the cell's size, mostly for the ions' polarisation beyond it. The motion and its forces are only those within the cell. By the forces that set off that motion, the phonons' mean energy is 68 meV, and so the Huang–Rhys factor is 7.2. That makes the band 0.43 eV wide at half its height in the cold, and 0.46 eV at 300 K. The two states' parabolas cross 1.1 eV up, which is the classical barrier to capture without light. Any error in HSE06's gap passes into these energies. Stiff modes rule the phonons' mean energy, so the Huang–Rhys factor is a lower bound. This isn't the light of a transition within Nb's own d or f shells, which wasn't calculated. In our tests in GaN, this method's emission peaks were 0.15 to 0.9 eV too low.", "Where Nb has a partly filled d or f shell, its levels are less sure, since r²SCAN misplaces such a shell. At a charge of −1 the extra electrons spread widely from each of the search's usual starting structures that settled in PBEsol, whose conduction band lies too low. So four distorted starting structures were relaxed again at a k-point where that band lies 0.16 eV higher. None gave a settled structure with those electrons localised in the gap. A DX centre isn't ruled out.", "N₂ is taken as no richer than at 1000 K and 1 bar, and all else is at 0 K. With the Fermi level less than 0.90 eV above the valence-band top its energy is below zero, so it would form until it had pushed the Fermi level back.", "Only the nearest neighbours are listed, so longer bonds may be left out. HSE06 often makes so wide a gap too narrow, by a few tenths of an eV or, in the widest, by over 2 eV, so levels may lie further from one edge or both than is given, and one just inside the true gap may be missed. The edges' error also passes into the formation energies of charged states, and of those with a shallow or localised carrier.", "The remaining notes are on the crystal's structure and ground state.", "The crystal lies 35 meV per atom above another structure of this formula, one built by analogy with a form of Ba₅Ti₂N₆, in space group P-1."]}, "run_times": {"this_property": ["Our DFT code, r²SCAN single point (26 atoms, 24 k-points): 22 s on 4 vCPUs (Intel Xeon).", "Our DFT code, HSE06 single point with band energies (26 atoms, 30 k-points, bands at 1 k-point): 3.3 min on 32 vCPUs (Intel Xeon).", "Our DFT code, r²SCAN single point with band energies (26 atoms, 42 k-points, bands at 4 k-points): 16 s on 16 vCPUs (Intel Xeon).", "Our DFT code, r²SCAN DFPT Γ-point phonons, permittivity and Born charges with their ground state (26 atoms, 32 k-points, further k-points of its own for the field's response): 3.8 min on 16 vCPUs (Intel Xeon).", "pydefect, finite-size charge corrections, 18 runs: 2 to 4 s each on 4 vCPUs, summing to 47 s.", "Our DFT code, r²SCAN single point, 5 runs (78 atoms, 1 k-point): from 30 s (charged cell) to 2.5 min (spin-polarised, charged cell) on 4 vCPUs (Intel Xeon), summing to 7.2 min.", "Our DFT code, r²SCAN single point with band energies (26 atoms, 42 k-points, bands at 13 k-points): 56 s on 4 vCPUs (Intel Xeon).", "Its runs, timed or not, include those on the perfect crystal, and any on an element, but not those behind its hull of competing phases."]}}